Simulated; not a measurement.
{"formula": "V5P2N", "space_group": "Pbam", "property": "plasma frequency and Fermi velocity", "method": {"name": "r²SCAN", "program": "The DFT code and BoltzTraP2 26.3.1", "known_error": "In our tests on 28 metals, its plasma frequencies missed the measured ones by 13% in the median and were mostly too high, most of all in the magnets Fe and FeSn, at 1.7 and 2.6 times the measured."}, "notes": ["BoltzTraP2 interpolated the bands from 1293 irreducible k-points. The sums over the Fermi surface are at 300 K, without spin–orbit coupling. The plasma frequency is Drude's, unscreened. All electrons are taken to have one mean free path λ, which isn't calculated. Correlations that make electrons heavier are left out."], "values": {"plasma_frequency_eV": 1.88, "rms_fermi_velocity_1e5_m_per_s": 1.78, "resistivity_times_mean_free_path_1e-16_ohm_m2": 26.5, "lowest_plasma_frequency_eV": 1.54, "highest_plasma_frequency_eV": 2.13, "resistivity_times_mean_free_path_along_best_axis_1e-16_ohm_m2": 20.7, "resistivity_times_mean_free_path_along_worst_axis_1e-16_ohm_m2": 37.4}, "structure": {"cell": {"a": 6.447, "b": 9.157, "c": 3.097}, "sites": [["V", "2a", 0, 0, 0], ["V", "4g", 0.1312, 0.3063, 0], ["V", "4h", 0.1886, 0.5655, 0.5], ["P", "4h", 0.0848, 0.822, 0.5], ["N", "2c", 0, 0.5, 0]], "relaxed_in": "r²SCAN", "starting_structure": "a calculated one from the Alexandria database"}, "ground_state": {"method": "r²SCAN", "program": "dft", "energy_above_hull_meV_per_atom": 24, "magnetic_order": "none"}, "notes_on_the_results": {"notes": ["The plasma frequency is 2.13 eV along c, 1.93 along b and 1.54 along a, with a root mean square of 1.88. On their own k-mesh, these sums have 0.49 states per eV and atom at the Fermi level.", "The resistivity times λ is 20.7 × 10⁻¹⁶ Ω m² along c, 26.2 along b and 37.4 along a, with a harmonic mean of 26.5."]}, "run_times": {"this_property": ["r²SCAN single point with band energies, 7 runs (16 atoms, 264 k-points): from 12 s (bands at 320 k-points) to 41 s (bands at 1,293 k-points) on 16 vCPUs (AMD EPYC), summing to 2.3 min.", "BoltzTraP2, band interpolation and Boltzmann transport, 4 runs (16 atoms, 11 bands): from 4 s (90 irreducible k-points) to 11 s (1,293 irreducible k-points) on 4 vCPUs (AMD EPYC), summing to 24 s.", "Together these used 39 vCPU-minutes."]}}